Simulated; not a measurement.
{"material": "amorphous SiO₂/largely crystalline HfO₂ with an oxide layer of 75% Y and 25% Ga", "family": "dipole layers between amorphous silica and largely crystalline hafnia", "design": {"dopant": "Ga", "codopant": "Y", "share": 75}, "added_cations_1e14_per_cm2": {"Ga": 1.81, "Y": 5.44}, "method": "Learned potentials made this structure. NEP89 quenched the two films, and PET-MAD relaxed them, and then, with every mass set to 25 u, melted the middle of the stack at 5000 K, held it at 3200 K for 4.5 ps, cooled it to 1400 K in 9 ps and then to 100 K, and relaxed it. r²SCAN at 500 eV (PAW, Γ point, dipole correction) then relaxed it for up to 12 steps, towards 0.12 eV/Å. Atoms tagged 0 stayed where the potentials put them, and those tagged 2 moved as one body. The undoped stacks' and crystalline oxides' values were calculated beforehand in the DFT code, with the same PAW files. A threshold shift is the vacuum step of a blank, which is the same stack with a layer of HfO₂, less this stack's.", "check_against_measurements": "This method missed its check: for six elements, differences between mean shifts were 0.32 V off, where 0.25 was allowed and predicting no change gives 0.44. That supports a large change's direction, and not its size. The other quantities are unchecked. No measured shift was compared for Ga. Measured with Y alone, in other stacks: −0.14 V for 0.1 nm of its oxide, and −0.22 V for 0.7 nm (Zheng et al., IEEE Transactions on Electron Devices, 2022).", "limits": "There is no silicon channel, gate metal or fixed charge, and the layer was put at the interface by hand. The potentials have no explicit long-range electrostatics. PET-MAD's energies favour large dipoles more than r²SCAN's do, so it probably exaggerates differences between layers. The slab's free faces can set its gap. The melt's height is fixed by an assumed volume for each oxide, which the added thickness mostly repeats.", "note": "This is one small glass. Its step scatters from glass to glass by 0.6 to 1.2 V, depending on the layer, so only the mean of many is a prediction. A state's shares are as the DFT code divides it among the atoms, and another division would give other shares.", "zero_of_the_shifts": "The blank only adds HfO₂ to HfO₂, which should shift nothing, yet its vacuum step lies 0.26 ± 0.05 V from that of the stack with no layer, for an unknown cause. So the zero of these shifts is unsure by about that much, and those from the blank were mostly more negative than the measured ones. This layer's mean shift is negative from the blank and positive from the stack with no layer, so the calculation doesn't show which way it moves a threshold.", "threshold_shift_of_all_cells_V": {"mean": -0.229, "standard_error": 0.067, "cells": 128, "mean_from_the_stack_with_no_layer": 0.036}, "r2SCAN": {"vacuum_step_hafnia_less_silica_eV": -1.612, "slab_gap_eV": 4.136, "highest_filled_state_shares": {"Si": 0.01, "O": 0.94, "Hf": 0.01, "Y": 0.05, "Ga": 0.0}, "lowest_empty_state_shares": {"Si": 0.0, "O": 0.39, "Hf": 0.61, "Y": 0.0, "Ga": 0.0}, "threshold_shift_V": 0.216, "largest_force_left_eV_per_angstrom": 0.239, "dopants": {"Ga": {"effective_coordination_number": 3.86, "oxygen_bond_angstrom": 1.854, "share_of_its_oxygens_on_Si": 0.5, "share_of_its_oxygens_on_Hf": 0.5}, "Y": {"effective_coordination_number": 5.57, "oxygen_bond_angstrom": 2.27, "share_of_its_oxygens_on_Si": 0.33, "share_of_its_oxygens_on_Hf": 0.7}}, "Si_O_Si_bridges": 42, "oxygens_on_one_Si": 12, "O_O_bonds": 0}, "structure_from_the_learned_potentials": {"cell_angstrom": [10.5, 10.5, 29.0], "elements": "Si O O Si O O O O O O O O O O Si O O O O Si O Si O Si O O O Si O O Si O Si Si O O O O O Si O O Si Si Si Si Si O O O O O O Si Si O O O Si Si Si Si O O O O O O Si Si O O O O Hf O O Hf Hf O O Hf O O O O O Hf Hf O O Hf Hf O O Hf O O O O O Hf O O O Hf Hf Hf O O Hf O O O Hf O O O O O O O O Hf O Hf Hf Hf Hf O O O O O O O O Hf Hf Hf Hf O O O O O O O Y O Y Y O Y O O O O Y Y O O Ga Ga", "tags": "10011111001101001000000010101101100110010001010000011001001111001111100122122122222111111222112121112121222112121222112211221121211122121222111111111111111111111111", "positions_angstrom": [[5.296, 5.458, 9.926], [6.033, 1.217, 6.323], [3.886, 8.082, 8.639], [2.353, 4.871, 16.505], [1.906, 8.359, 12.587], [10.102, 7.413, 11.341], [10.237, 0.863, 9.423], [3.84, 4.884, 10.249], [4.447, 2.524, 8.05], [1.002, 2.716, 5.287], [2.38, 3.581, 15.605], [8.76, 1.672, 11.426], [8.086, 0.843, 8.009], [1.679, 7.908, 9.882], [3.244, 1.565, 8.58], [6.092, 9.52, 7.856], [2.734, 3.36, 12.402], [9.304, 9.105, 8.058], [6.905, 5.936, 6.052], [1.547, 9.244, 5.89], [5.449, 5.414, 8.302], [9.769, 4.477, 8.519], [0.288, 3.91, 7.419], [2.596, 6.413, 6.013], [6.889, 10.49, 12.351], [10.462, 9.365, 5.611], [8.316, 9.853, 10.317], [6.982, 0.121, 7.026], [4.094, 6.223, 12.875], [6.797, 6.572, 12.682], [2.14, 1.703, 5.901], [6.505, 4.722, 10.815], [5.317, 7.084, 12.217], [4.805, 9.402, 8.826], [7.857, 9.764, 5.957], [9.074, 3.252, 9.303], [1.338, 5.884, 11.727], [8.753, 5.523, 7.829], [1.642, 5.239, 5.415], [2.036, 2.267, 11.45], [5.622, 3.816, 6.151], [9.032, 7.354, 5.994], [8.516, 5.862, 6.265], [8.397, 0.098, 11.778], [4.952, 2.414, 6.499], [9.802, 2.189, 10.297], [9.152, 8.893, 6.423], [4.192, 6.049, 5.994], [2.104, 0.169, 5.349], [2.278, 7.878, 5.308], [9.487, 4.816, 5.404], [2.875, 1.912, 10.09], [3.684, 1.256, 17.673], [5.515, 5.344, 6.666], [2.284, 7.912, 8.391], [5.123, 9.8, 10.438], [2.138, 6.531, 7.568], [2.01, 1.713, 7.537], [9.014, 10.396, 8.972], [1.241, 7.587, 11.401], [10.192, 5.789, 11.159], [7.328, 5.074, 12.21], [3.814, 0.082, 8.417], [1.738, 9.137, 7.494], [10.482, 5.38, 9.645], [0.605, 2.912, 10.906], [5.342, 6.981, 10.585], [4.661, 0.645, 13.053], [5.358, 10.062, 12.038], [0.465, 4.179, 5.829], [3.65, 2.209, 5.552], [5.074, 8.602, 12.784], [7.307, 10.06, 23.647], [2.059, 3.049, 23.664], [7.451, 7.86, 16.365], [2.06, 10.054, 23.652], [4.503, 6.546, 23.714], [2.272, 8.314, 19.45], [5.932, 3.05, 22.173], [9.747, 3.053, 23.71], [7.307, 3.057, 23.64], [0.687, 10.055, 22.181], [9.748, 6.557, 23.704], [6.475, 6.492, 19.865], [6.282, 1.238, 18.045], [5.566, 6.947, 16.068], [1.107, 4.636, 17.657], [5.011, 2.914, 18.045], [7.502, 4.613, 19.575], [2.059, 6.557, 23.663], [4.503, 3.044, 23.708], [0.689, 3.056, 22.19], [4.983, 6.572, 18.047], [6.197, 8.381, 18.033], [10.072, 4.804, 21.895], [8.912, 0.929, 15.955], [2.095, 8.302, 21.701], [0.933, 3.035, 20.05], [5.211, 10.072, 15.952], [8.69, 2.85, 19.698], [7.344, 8.304, 21.696], [7.417, 8.4, 19.652], [10.07, 8.306, 21.889], [9.214, 5.056, 18.693], [2.098, 4.807, 21.708], [8.602, 8.305, 23.278], [3.351, 1.297, 23.286], [4.855, 10.073, 18.064], [3.661, 6.724, 19.577], [7.345, 4.812, 21.692], [2.326, 1.371, 19.508], [4.502, 10.047, 23.711], [5.282, 2.761, 15.935], [9.748, 10.055, 23.704], [8.598, 1.304, 23.275], [7.342, 1.305, 21.689], [0.962, 10.162, 20.046], [3.677, 8.31, 17.613], [10.071, 1.308, 21.891], [4.816, 1.298, 21.889], [6.136, 10.023, 19.978], [6.287, 4.678, 17.89], [4.821, 4.801, 21.898], [3.351, 8.296, 23.286], [3.582, 2.987, 19.506], [5.61, 1.124, 14.783], [8.599, 4.804, 23.278], [10.15, 3.105, 18.309], [5.933, 10.05, 22.178], [9.172, 0.809, 18.034], [8.265, 9.529, 15.79], [0.802, 8.611, 18.001], [2.095, 1.309, 21.701], [4.819, 8.298, 21.896], [3.444, 10.064, 19.566], [7.309, 6.556, 23.657], [8.533, 6.256, 16.051], [0.69, 6.555, 22.186], [5.938, 6.551, 22.183], [3.354, 4.798, 23.291], [7.602, 1.166, 19.585], [3.71, 4.892, 17.53], [1.12, 1.676, 17.903], [6.193, 3.004, 19.951], [1.724, 0.968, 12.292], [0.153, 0.966, 15.174], [8.951, 5.081, 11.861], [7.47, 1.691, 14.832], [2.13, 1.455, 15.959], [2.097, 6.393, 16.018], [0.887, 10.063, 13.502], [3.574, 8.151, 15.285], [8.996, 3.018, 16.628], [7.344, 4.104, 15.591], [0.991, 6.681, 19.916], [8.673, 7.969, 18.142], [2.469, 9.918, 15.146], [7.14, 4.157, 13.502], [10.332, 6.589, 17.543], [2.372, 4.876, 19.584], [9.384, 9.98, 12.834], [8.702, 9.922, 20.006], [10.125, 9.834, 18.768], [3.089, 5.019, 11.892]]}, "structure_after_r2SCAN": {"cell_angstrom": [10.5, 10.5, 29.0], "elements": "Si O O Si O O O O O O O O O O Si O O O O Si O Si O Si O O O Si O O Si O Si Si O O O O O Si O O Si Si Si Si Si O O O O O O Si Si O O O Si Si Si Si O O O O O O Si Si O O O O Hf O O Hf Hf O O Hf O O O O O Hf Hf O O Hf Hf O O Hf O O O O O Hf O O O Hf Hf Hf O O Hf O O O Hf O O O O O O O O Hf O Hf Hf Hf Hf O O O O O O O O Hf Hf Hf Hf O O O O O O O Y O Y Y O Y O O O O Y Y O O Ga Ga", "tags": "10011111001101001000000010101101100110010001010000011001001111001111100122122122222111111222112121112121222112121222112211221121211122121222111111111111111111111111", "positions_angstrom": [[5.422, 5.316, 9.898], [6.033, 1.217, 6.323], [3.886, 8.082, 8.639], [2.424, 4.6, 15.988], [2.288, 8.066, 12.556], [10.394, 7.27, 11.596], [10.187, 0.823, 9.487], [4.129, 4.508, 10.367], [4.447, 2.524, 8.05], [1.002, 2.716, 5.287], [2.473, 3.323, 15.092], [8.594, 1.702, 11.373], [8.086, 0.843, 8.009], [1.705, 7.839, 9.888], [3.244, 1.565, 8.58], [6.092, 9.52, 7.856], [2.742, 3.061, 12.423], [9.304, 9.105, 8.058], [6.905, 5.936, 6.052], [1.547, 9.244, 5.89], [5.449, 5.414, 8.302], [9.769, 4.477, 8.519], [0.288, 3.91, 7.419], [2.596, 6.413, 6.013], [6.726, 10.504, 12.368], [10.462, 9.365, 5.611], [8.237, 9.844, 10.341], [6.982, 0.121, 7.026], [4.234, 5.986, 12.898], [6.939, 6.461, 12.561], [2.14, 1.703, 5.901], [6.821, 4.746, 10.562], [5.408, 6.884, 12.19], [4.805, 9.402, 8.826], [7.857, 9.764, 5.957], [9.085, 3.249, 9.301], [1.573, 5.627, 11.607], [8.753, 5.523, 7.829], [1.642, 5.239, 5.415], [1.961, 2.068, 11.429], [5.622, 3.816, 6.151], [9.032, 7.354, 5.994], [8.516, 5.862, 6.265], [8.258, 0.146, 11.779], [4.952, 2.414, 6.499], [9.739, 2.17, 10.315], [9.152, 8.893, 6.423], [4.192, 6.049, 5.994], [2.104, 0.169, 5.349], [2.278, 7.878, 5.308], [9.487, 4.816, 5.404], [2.813, 1.881, 10.064], [3.79, 0.944, 17.196], [5.515, 5.344, 6.666], [2.284, 7.912, 8.391], [5.14, 9.673, 10.402], [2.138, 6.531, 7.568], [2.01, 1.713, 7.537], [8.97, 10.374, 8.99], [1.543, 7.318, 11.399], [10.367, 5.66, 11.213], [7.478, 4.97, 12.045], [3.814, 0.082, 8.417], [1.738, 9.137, 7.494], [10.48, 5.392, 9.647], [0.542, 2.828, 10.999], [5.292, 6.818, 10.578], [4.405, 0.427, 12.878], [5.245, 9.891, 11.978], [0.465, 4.179, 5.829], [3.65, 2.209, 5.552], [5.14, 8.406, 12.726], [7.418, 9.734, 23.071], [2.17, 2.723, 23.088], [7.531, 7.538, 15.809], [2.17, 9.727, 23.076], [4.613, 6.22, 23.137], [2.367, 7.993, 18.875], [6.042, 2.723, 21.597], [9.857, 2.726, 23.134], [7.417, 2.73, 23.064], [0.797, 9.728, 21.604], [9.859, 6.23, 23.128], [6.558, 6.167, 19.305], [6.393, 0.932, 17.489], [5.656, 6.636, 15.558], [1.194, 4.335, 17.131], [5.103, 2.59, 17.557], [7.61, 4.29, 19.016], [2.17, 6.23, 23.087], [4.614, 2.718, 23.132], [0.799, 2.729, 21.613], [5.067, 6.274, 17.518], [6.289, 8.079, 17.484], [10.183, 4.477, 21.319], [9.03, 0.654, 15.365], [2.206, 7.975, 21.124], [1.035, 2.714, 19.497], [5.277, 9.813, 15.479], [8.782, 2.53, 19.125], [7.454, 7.977, 21.119], [7.522, 8.066, 19.075], [10.181, 7.979, 21.313], [9.302, 4.737, 18.129], [2.209, 4.48, 21.131], [8.712, 7.978, 22.701], [3.462, 0.97, 22.71], [4.949, 9.743, 17.545], [3.752, 6.415, 19.068], [7.456, 4.485, 21.115], [2.428, 1.059, 18.942], [4.613, 9.72, 23.135], [5.286, 2.479, 15.474], [9.859, 9.728, 23.127], [8.709, 0.978, 22.698], [7.453, 0.978, 21.113], [1.054, 9.854, 19.47], [3.762, 7.976, 17.111], [10.182, 0.981, 21.314], [4.926, 0.971, 21.313], [6.247, 9.706, 19.414], [6.394, 4.338, 17.343], [4.931, 4.474, 21.322], [3.462, 7.97, 22.71], [3.67, 2.694, 18.986], [5.732, 0.882, 14.38], [8.709, 4.477, 22.702], [10.271, 2.786, 17.756], [6.044, 9.724, 21.602], [9.292, 0.519, 17.457], [8.322, 9.252, 15.343], [0.869, 8.286, 17.432], [2.206, 0.982, 21.125], [4.93, 7.971, 21.319], [3.529, 9.734, 19.038], [7.419, 6.229, 23.08], [8.632, 5.936, 15.474], [0.8, 6.228, 21.61], [6.048, 6.224, 21.607], [3.465, 4.471, 22.715], [7.723, 0.837, 19.008], [3.778, 4.649, 17.002], [1.261, 1.387, 17.341], [6.295, 2.68, 19.403], [1.627, 0.667, 12.08], [0.335, 0.736, 14.747], [9.13, 4.969, 11.933], [7.564, 1.562, 14.427], [2.333, 1.181, 15.401], [2.1, 6.105, 15.486], [0.838, 9.683, 13.25], [3.572, 7.823, 14.735], [9.164, 2.731, 16.085], [7.45, 3.834, 15.215], [1.078, 6.366, 19.359], [8.736, 7.579, 17.57], [2.404, 9.553, 14.817], [7.046, 3.937, 13.155], [10.417, 6.262, 16.957], [2.463, 4.572, 19.023], [9.227, 10.099, 12.893], [8.812, 9.587, 19.406], [10.239, 9.545, 18.176], [3.292, 4.674, 11.95]]}, "run_times": ["melt and quench of 2 cells with the learned potential PET-MAD, 64 runs (164 atoms): 2,831 to 5,038 s each on 4 vCPUs (AMD EPYC, Intel Xeon).", "r²SCAN relaxation, 128 runs (164 atoms): 103 to 878 s each on 16 vCPUs (AMD EPYC, Intel Xeon).", "HSE06 single point, 4 runs (164 atoms): 434 to 702 s each on 16 vCPUs (AMD EPYC, Intel Xeon)."]}